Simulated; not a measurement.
{"formula": "Ba10Bi7Sb3O30", "space_group": "P-1", "property": "point defect", "of": {"defect": "S on O's site", "site": ["O", "2i", 0.3711, 0.5729, 0.1238]}, "method": {"name": "r²SCAN supercell at one k-point, searched from several starting structures in PBEsol, corrected for its size, and set against HSE06's band edges", "program": "VASP 6.6.1, with our DFT code for the band edges and the permittivity, and pydefect 0.10.1 for the correction"}, "notes": ["Charges from +2 to −4 were calculated, in a supercell of 100 atoms whose images lie 10.5 Å apart. There, at one mean-value k-point, away from Γ, VASP relaxed 27 defect structures with PBEsol, and then, with r²SCAN, the best at each charge that the defect held. A relaxation stops, often at its first step in the second functional, once it is predicted to gain under 4 meV more in the first or 8 meV in the second, and that gain is counted. One that runs out of steps may have up to 50 meV left. The size correction (after Kumagai and Oba) uses a static permittivity of 29 to 35 by axis. Of three sites it is on the one that is lowest at a charge of 0, by 0.09 and 0.28 eV in PBEsol. Its other charges were started only there, and on another site its levels may differ. Of the 15 sites that O has, only three were calculated.", "The band edges are HSE06's, by our DFT code, 1.5 eV apart. Aligned by the mean electrostatic potential, HSE06's valence-band top lies 0.37 eV below r²SCAN's, and its conduction-band bottom 0.11 eV above r²SCAN's, whose gap is 0.97 eV with the supercell's settings. These values leave out spin–orbit coupling, which narrows the ground state's gap by 0.10 eV. Unless it is said below, a deep level stays put while those edges move, so its depth changes by that edge's shift.", "An electron that might trap itself beside it wasn't sought. Only the nearest neighbours are listed, so longer bonds may be left out."], "caution": "Some of these results are doubtful; see the notes after them.", "structure": {"cell": {"a": 6.1, "b": 10.535, "c": 13.719, "alpha": 74.85, "beta": 76.59, "gamma": 73.22}, "sites": [["Ba", "2i", 0.0001, 0.25, 0.7437], ["Ba", "2i", 0.204, 0.1497, 0.4513], ["Ba", "2i", 0.2004, 0.6545, 0.945], ["Ba", "2i", 0.3946, 0.0508, 0.1533], ["Ba", "2i", 0.4054, 0.553, 0.6477], ["Bi", "1a", 0, 0, 0], ["Bi", "2i", 0.1951, 0.3995, 0.2023], ["Bi", "2i", 0.3973, 0.8006, 0.4022], ["Bi", "2i", 0.399, 0.3007, 0.8996], ["Sb", "1g", 0, 0.5, 0.5], ["Sb", "2i", 0.1989, 0.9017, 0.6993], ["O", "2i", -0.0101, 0.7774, 0.7216], ["O", "2i", 0.0548, 0.9415, 0.352], ["O", "2i", 0.0799, 0.9306, 0.8433], ["O", "2i", 0.118, 0.4745, 0.3561], ["O", "2i", 0.1486, 0.4739, 0.8412], ["O", "2i", 0.1622, 0.1796, 0.9225], ["O", "2i", 0.1994, 0.6306, 0.4775], ["O", "2i", 0.2741, 0.3312, 0.0514], ["O", "2i", 0.2601, 0.3455, 0.548], ["O", "2i", 0.3183, 0.8732, 0.5558], ["O", "2i", 0.3493, 0.8711, 0.043], ["O", "2i", 0.3711, 0.5729, 0.1238], ["O", "2i", 0.4032, 0.03, 0.6754], ["O", "2i", 0.4523, 0.7458, 0.7496], ["O", "2i", 0.4759, 0.7319, 0.2515]], "relaxed_in": "r²SCAN", "starting_structure": "a guess, made by putting other elements into another crystal's structure, and relaxing or resizing it with learned potentials"}, "values": {"stable_charges": null, "transition_levels": null, "formation_energy_with_fermi_level_at_valence_band_top_eV": null, "formation_energy_with_fermi_level_in_mid_gap_eV": null}, "ground_state": {"method": "r²SCAN", "program": "our DFT code", "energy_above_hull_meV_per_atom": 2, "magnetic_order": "none"}, "notes_on_the_results": {"notes": ["The defect's levels aren't settled, since the search for a trapped hole found only one that is spread over many atoms, whose depth this method can't give.", "What follows is what came out all the same, and none of it is settled. As the Fermi level rises through the gap, the defect's charge goes from 0 to −2, then −4. (0/−2) lies 1.15 eV above the valence-band top and 0.30 eV below the conduction-band bottom. It takes more than one electron at once (negative U), and there the charge −1 lies 0.11 eV higher. (−2/−4) lies 1.25 eV above the valence-band top and 0.20 eV below the conduction-band bottom. It takes more than one electron at once (negative U), and there the charge −3 lies 0.10 eV higher.", "At a charge of 0, it has 2 Bi at 2.44 to 2.57 Å and 1 Ba at 2.95 Å, where O had 2 Bi at 2.12 to 2.28 Å and 1 Ba at 2.72 Å. At a charge of −2, it has 2 Bi at 2.43 to 2.59 Å, where O had 2 Bi at 2.12 to 2.28 Å. At a charge of −4, it has 2 Bi at 2.46 to 2.59 Å and 1 Ba at 3.00 Å, where O had 2 Bi at 2.12 to 2.28 Å and 1 Ba at 2.72 Å.", "At a charge of +2 it can rearrange, but the best such structure that was found misses being stable by 0.35 eV where it comes nearest: it has 1 O at 1.75 Å, where O had 2 Bi at 2.12 to 2.28 Å (of which 2 Bi are now 2.51 to 2.66 Å away), and lies 0.7 Å off the site.", "Formation energy, not settled: 7.18 eV with the Fermi level in mid-gap (7.18 eV at the valence-band top and 6.19 eV at the conduction-band bottom), under the conditions of growth that favour the defect most, with chemical potentials, counted from the elements at 0 K, of −5.34 eV for S and −1.13 eV for O, in equilibrium with solid BaBiO₃ from the Materials Project, solid Ba₂Bi₂O₅ from the Materials Project, solid BaBi₂O₄ (structure by analogy) and solid BaSO₄ from the Materials Project. These energies put the crystal 2 meV per atom above its competing phases of other formulas, which is within the functional's error, so it is taken as level with them, which narrows the chemical potentials' range or fixes them.", "At a charge of −2 the defect can capture a hole from the valence-band top, which frees 1.05 eV. Its luminescence isn't settled, since with the atoms held the charge of −1 didn't stay on the defect, so these numbers are only for information. The atoms then move, by 2.0 amu^½ Å in mass-weighted distance, and give 0.44 eV to phonons, so the emission peaks at 0.61 eV. Of that relaxation, 0.14 eV is the correction for the cell's size, mostly for the ions' polarisation beyond it. The motion and its forces are only those within the cell. By the forces that set off that motion, the phonons' mean energy is 56 meV, and so the Huang–Rhys factor is 7.8. That makes the band 0.37 eV wide at half its height in the cold, and 0.41 eV at 300 K. The two states' parabolas cross 0.21 eV up, which is the classical barrier to capture without light. Any error in HSE06's gap passes into these energies. This capture is at the level (−1/−2), 1.05 eV above the valence-band top and 0.40 eV below the conduction-band bottom. That isn't among the levels above, since the state at a charge of −1 misses being stable by 0.11 eV where it comes nearest. In that state, with one unpaired electron and 61% of the atoms' spin on one Bi and six O, it has 2 Bi at 2.43 to 2.58 Å, where O had 2 Bi at 2.12 to 2.28 Å.", "That near the conduction-band bottom, and at so high a charge, (0/−2) and (−2/−4) may not lie in the gap at all, given the error of the correction for the cell's size.", "The remaining notes are on the crystal's structure and ground state.", "At its size, the gap in r²SCAN is typically 20 to 40% too narrow, by our tests, and can be under half the real one."], "on_the_method": {"known_error": "This sort of defect wasn't checked systematically, but donors' levels deeper than 0.1 eV were 0.4 eV from measured ones on average, and anion vacancies' 0.6 eV; formation energies were 0.5 eV off for Schottky and Frenkel pairs, nearly all in halides, and a like calculation of neutral oxygen vacancies was 0.8 eV off."}}, "run_times": {"this_property": ["Our DFT code, r²SCAN single point (50 atoms, 16 k-points): 26 s on 16 vCPUs (Intel Xeon).", "Our DFT code, HSE06 single point with band energies (50 atoms, 8 k-points, bands at 6 k-points): 12 min on 32 vCPUs (Intel Xeon).", "Our DFT code, r²SCAN single point with band energies (50 atoms, 30 k-points, bands at 4 k-points): 21 s on 16 vCPUs (AMD EPYC).", "Our DFT code, r²SCAN DFPT Γ-point phonons, permittivity and Born charges with their ground state (50 atoms, 30 k-points, further k-points of its own for the field's response): 12 min on 16 vCPUs (AMD EPYC).", "pydefect, finite-size charge corrections, 32 runs: 2 to 4 s each on 4 vCPUs, summing to 79 s.", "Its runs, timed or not, include those on the perfect crystal, and any on an element, but not those behind its hull of competing phases."]}}